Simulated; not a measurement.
{"formula": "SrPdGa2Si", "space_group": "Imm2", "property": "orbital make-up of the electronic states", "method": {"name": "r²SCAN, with Löwdin's projections of the states", "program": "our DFT code", "known_error": "In our tests on 61 crystals, our DFT code and VASP agreed within 0.05 eV on a centre and 1 point on a share nine times in ten, but another choice of orbitals often changes a share by 10 to 60% of itself, and typically moves a centre by 0.1 eV, or by 0.3 for an early metal's d and 0.7 for a metal's p."}, "notes": ["Our DFT code projects the states on free atoms' orbitals, made orthogonal by Löwdin's method, and our own script averages over energy, so counts and shares are approximate.", "A shell's centre is the mean energy of the middle 80% of its filled states, over all its element's atoms, and its marks are the means around their 10% and 90% points. Its count includes its share of the bonds, so a formally empty shell has one too.", "Energies are from the Fermi level, and states are counted down to −12 eV, or −17 for Ga 4s, Ga 4p and Si 3p. A shell may have gaps between its marks, so its centre is a mean and needn't be a level. Weight in a distant band can pull a mark far out, and the centre too.", "Densities of states are of both spins, and are converged to about 5%, except beside narrow peaks and in dips. Those at the Fermi level are averaged over about 0.1 eV, so beside a steep edge they take in its tail.", "The rest of the states lies in shells that aren't named, such as most elements' outer s, or in no orbital, as between the atoms. Most metals' empty p shells aren't projected on, so their neighbours' counts and shares take in part of that weight.", "The empty d shell of Sr is projected on for the shares, and not for the counts.", "The d shell of Sr is wide enough to take in part of the neighbours' states, so its weight at the Fermi level can be too high."], "values": {"filled_shells": {"Pd 4d": {"electrons_per_atom": 9.3, "centre_eV": -3.3, "lower_mark_eV": -4.7, "upper_mark_eV": -1.6}, "Ga 4s": {"electrons_per_atom": 1.1, "centre_eV": -6.91, "lower_mark_eV": -9.8, "upper_mark_eV": -2.0}, "Ga 4p": {"electrons_per_atom": 2.4, "centre_eV": -3.31, "lower_mark_eV": -8.0, "upper_mark_eV": -0.6}, "Si 3p": {"electrons_per_atom": 3.1, "centre_eV": -3.15, "lower_mark_eV": -6.7, "upper_mark_eV": -0.6}}, "states_at_the_fermi_level_per_eV_per_atom": 0.29, "mean_states_per_eV_per_atom_in_ranges_from_the_fermi_level": {"−1.5 to 0 eV": 0.43, "−0.3 to 0 eV": 0.33, "0 to 0.3 eV": 0.28, "0 to 1.5 eV": 0.24}, "shares_at_the_fermi_level_percent": {"Ga 4p": 33, "Sr 4d": 21, "Si 3p": 18, "Pd 4d": 15, "Ga 4s": 5, "the rest": 9}, "states_at_the_fermi_level_per_eV_per_atom_of_its_element": {"Sr 4d": 0.3, "Pd 4d": 0.21, "Ga 4s": 0.034, "Ga 4p": 0.23, "Si 3p": 0.26}}, "structure": {"cell": {"a": 4.212, "b": 4.301, "c": 10.693}, "sites": [["Sr", "2a", 0, 0, 0], ["Pd", "2b", 0, 0.5, 0.2595], ["Ga", "2a", 0, 0, 0.6157], ["Ga", "2b", 0, 0.5, 0.7492], ["Si", "2a", 0, 0, 0.3793]], "relaxed_in": "r²SCAN", "starting_structure": "a calculated one from the Alexandria database"}, "ground_state": {"method": "r²SCAN", "program": "our DFT code", "energy_above_hull_meV_per_atom": 18, "magnetic_order": "none"}, "notes_on_the_results": {"notes": ["Within 1.5 eV of the Fermi level the density of states, per eV and atom and averaged over about 0.1 eV, is highest (0.56) at −0.85 eV. Within 1.5 eV of the Fermi level it is lowest (0.18) at +1.05 eV."]}, "run_times": {"this_property": ["Our DFT code, r²SCAN single point with density of states, 2 runs (5 atoms, 9×9×9 k-mesh, 17×17×17 k-mesh for the density of states): 26 to 30 s each on 16 vCPUs (AMD EPYC).", "Of these, the runs added for the analysis of the shells (methods run: r²SCAN) used 8.0 vCPU-minutes.", "Of these, the runs added for the analysis of the Fermi level (methods run: r²SCAN) used 6.9 vCPU-minutes.", "A calculation may also rest on runs that weren't added for it."]}}